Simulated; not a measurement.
{"material": "amorphous SiO₂/largely crystalline HfO₂ with an oxide layer of 50% Ce and 50% W", "family": "dipole layers between amorphous silica and largely crystalline hafnia", "design": {"dopant": "Ce", "codopant": "W", "share": 50}, "added_cations_1e14_per_cm2": {"Ce": 3.63, "W": 3.63}, "method": "Learned potentials made this structure. NEP89 quenched the two films, and PET-MAD relaxed them, and then, with every mass set to 25 u, melted the middle of the stack at 5000 K, held it at 3200 K for 4.5 ps, cooled it to 1400 K in 9 ps and then to 100 K, and relaxed it. r²SCAN at 500 eV (PAW, Γ point, dipole correction) then relaxed it for up to 12 steps, towards 0.12 eV/Å. Atoms tagged 0 stayed where the potentials put them, and those tagged 2 moved as one body. The undoped stacks' and crystalline oxides' values were calculated beforehand in the DFT code, with the same PAW files. A threshold shift is the vacuum step of a blank, which is the same stack with a layer of HfO₂, less this stack's.", "check_against_measurements": "This method missed its check: for six elements, differences between mean shifts were 0.32 V off, where 0.25 was allowed and predicting no change gives 0.44. That supports a large change's direction, and not its size. The other quantities are unchecked. No measured shift was compared for Ce. No measured shift was compared for W.", "limits": "There is no silicon channel, gate metal or fixed charge, and the layer was put at the interface by hand. The potentials have no explicit long-range electrostatics. PET-MAD's energies favour large dipoles more than r²SCAN's do, so it probably exaggerates differences between layers. The slab's free faces can set its gap. The melt's height is fixed by an assumed volume for each oxide, which the added thickness mostly repeats.", "note": "This is one small glass. Its step scatters from glass to glass by 0.6 to 1.2 V, depending on the layer, so only the mean of many is a prediction. A state's shares are as the DFT code divides it among the atoms, and another division would give other shares.", "zero_of_the_shifts": "The blank only adds HfO₂ to HfO₂, which should shift nothing, yet its vacuum step lies 0.26 ± 0.05 V from that of the stack with no layer, for an unknown cause. So the zero of these shifts is unsure by about that much, and those from the blank were mostly more negative than the measured ones.", "threshold_shift_of_all_cells_V": {"mean": -0.465, "standard_error": 0.059, "cells": 124, "mean_from_the_stack_with_no_layer": -0.196}, "r2SCAN": {"vacuum_step_hafnia_less_silica_eV": -0.613, "slab_gap_eV": 0.995, "highest_filled_state_shares": {"Si": 0.0, "O": 0.95, "Hf": 0.05, "Ce": 0.0, "W": 0.0}, "lowest_empty_state_shares": {"Si": 0.0, "O": 0.04, "Hf": 0.0, "Ce": 0.96, "W": 0.0}, "threshold_shift_V": -1.408, "largest_force_left_eV_per_angstrom": 0.098, "dopants": {"Ce": {"effective_coordination_number": 4.7, "oxygen_bond_angstrom": 2.216, "share_of_its_oxygens_on_Si": 0.45, "share_of_its_oxygens_on_Hf": 0.5}, "W": {"effective_coordination_number": 4.66, "oxygen_bond_angstrom": 1.838, "share_of_its_oxygens_on_Si": 0.16, "share_of_its_oxygens_on_Hf": 0.58}}, "Si_O_Si_bridges": 41, "oxygens_on_one_Si": 14, "O_O_bonds": 0}, "structure_from_the_learned_potentials": {"cell_angstrom": [10.5, 10.5, 30.0], "elements": "Si O O Si O O Si O O O O O O O O O O O Si Si O Si O O O O Si Si O O Si O O Si Si O Si O Si Si O O O O Si Si O O O O O O O Si Si O O O Si Si Si O O Si O O O Si O O O Si O Hf Hf O Hf O O O Hf O O Hf O O O O O O Hf Hf Hf O O O O Hf O Hf Hf O O Hf Hf O O Hf O Hf Hf O Hf O Hf O Hf O O O O O Hf O O Hf O O O Hf O O O O O O O O O O O Hf O Hf O O O Ce Ce O Ce O O O O O Ce W O O O O O W W W O O O O O O", "tags": "1101100101110010011011110110010001000101000001111001001000110110100010101112221221122122211212112222111212211222211211112211221211212112212211121111111111111111111111111111", "positions_angstrom": [[4.063, 9.807, 11.512], [3.483, 6.734, 9.661], [6.627, 9.704, 5.33], [8.96, 0.57, 10.614], [9.21, 8.171, 9.705], [6.718, 4.893, 7.524], [4.509, 2.993, 8.237], [5.89, 2.928, 9.104], [7.6, 8.615, 7.622], [2.506, 10.232, 11.989], [5.309, 5.977, 11.388], [7.774, 10.156, 9.953], [5.556, 5.339, 5.187], [1.045, 4.351, 5.848], [4.211, 9.982, 9.882], [8.348, 3.036, 8.188], [1.243, 9.675, 5.461], [7.394, 4.942, 9.992], [8.538, 6.971, 13.312], [0.204, 8.68, 6.238], [3.975, 8.2, 11.74], [3.8, 1.55, 16.863], [10.226, 2.493, 14.07], [0.483, 6.51, 9.667], [4.457, 6.346, 7.307], [4.548, 0.801, 15.651], [3.81, 6.668, 11.24], [7.862, 9.688, 6.407], [9.864, 2.401, 6.151], [8.264, 1.547, 11.692], [4.021, 10.445, 8.347], [7.293, 3.114, 5.739], [2.915, 6.08, 5.214], [0.577, 2.287, 9.555], [3.371, 5.82, 8.369], [4.822, 3.277, 6.658], [7.117, 3.914, 8.768], [8.881, 4.152, 12.435], [1.555, 5.878, 6.103], [6.796, 6.269, 10.763], [3.652, 4.265, 8.787], [3.831, 10.454, 5.227], [1.917, 5.953, 7.685], [3.85, 1.557, 8.436], [6.113, 4.17, 6.186], [1.284, 10.335, 10.911], [8.559, 0.426, 14.213], [8.602, 8.573, 13.502], [6.668, 7.608, 9.826], [1.891, 1.73, 6.08], [5.171, 9.845, 7.365], [1.638, 1.121, 9.98], [8.015, 0.734, 6.896], [0.844, 2.901, 6.584], [9.388, 9.546, 14.572], [9.223, 9.119, 5.729], [2.683, 10.059, 7.512], [0.941, 3.118, 8.198], [0.255, 8.066, 9.261], [7.757, 8.668, 9.249], [2.395, 0.167, 6.025], [2.488, 6.073, 12.002], [7.119, 8.807, 17.978], [8.362, 2.306, 6.717], [1.317, 8.899, 10.16], [4.749, 7.971, 5.308], [0.517, 7.113, 5.846], [4.431, 6.442, 5.693], [0.508, 3.383, 10.729], [0.293, 8.938, 7.845], [9.704, 1.403, 9.435], [5.069, 9.499, 5.766], [3.287, 9.119, 17.359], [5.77, 7.054, 19.191], [5.653, 6.961, 15.083], [3.728, 9.106, 22.993], [4.845, 7.358, 23.282], [6.21, 0.355, 24.755], [6.897, 0.533, 16.705], [3.726, 5.611, 22.994], [4.843, 0.357, 23.28], [3.966, 3.139, 17.003], [10.16, 7.531, 21.024], [7.508, 9.1, 24.383], [3.728, 2.109, 22.992], [8.209, 3.407, 17.032], [8.978, 5.604, 22.994], [6.254, 2.101, 22.796], [8.653, 0.351, 24.805], [7.475, 6.191, 18.405], [8.478, 10.296, 17.69], [2.26, 9.105, 24.387], [3.162, 5.881, 20.828], [3.404, 3.858, 24.806], [1.541, 5.338, 19.898], [3.451, 3.924, 21.219], [8.652, 3.849, 24.804], [4.842, 3.859, 23.28], [8.657, 7.352, 24.811], [7.505, 2.1, 24.381], [0.821, 5.117, 18.144], [7.353, 7.731, 20.409], [7.438, 6.407, 14.349], [2.257, 2.107, 24.382], [3.365, 10.088, 19.624], [0.961, 3.857, 24.756], [8.979, 9.1, 22.993], [0.65, 9.3, 20.553], [9.432, 4.984, 18.985], [10.097, 7.352, 23.285], [10.093, 3.852, 23.281], [1.008, 9.096, 22.803], [7.508, 5.601, 24.383], [10.058, 0.383, 21.241], [8.914, 1.945, 20.621], [3.409, 7.359, 24.813], [1.889, 2.656, 20.989], [1.628, 2.71, 18.983], [10.345, 3.309, 21.109], [4.852, 0.124, 21.128], [6.256, 9.098, 22.799], [6.216, 7.352, 24.756], [6.495, 9.57, 20.735], [4.18, 5.736, 19.089], [6.211, 3.855, 24.754], [2.257, 5.607, 24.386], [1.671, 7.346, 15.608], [1.004, 2.101, 22.798], [4.897, 5.049, 15.468], [5.403, 9.634, 17.163], [6.255, 5.602, 22.798], [2.574, 5.321, 17.098], [1.005, 5.601, 22.8], [9.634, 1.658, 18.767], [4.385, 0.824, 18.201], [3.403, 0.358, 24.805], [8.977, 2.1, 22.99], [5.18, 6.885, 17.108], [0.966, 7.352, 24.761], [0.962, 0.357, 24.756], [7.528, 3.273, 19.929], [9.1, 7.199, 19.343], [2.422, 8.384, 20.266], [10.093, 0.351, 23.281], [7.652, 0.397, 19.926], [10.238, 10.425, 11.443], [5.891, 8.96, 15.304], [1.196, 8.953, 16.96], [1.996, 7.773, 13.711], [2.204, 1.302, 16.663], [0.167, 5.333, 11.411], [10.268, 0.546, 16.718], [3.979, 7.298, 14.159], [7.178, 2.623, 14.165], [9.703, 9.099, 18.98], [7.97, 6.613, 11.815], [6.323, 0.504, 14.332], [7.725, 4.263, 18.425], [0.332, 3.442, 16.862], [2.284, 0.729, 20.901], [9.082, 9.046, 16.105], [4.805, 7.123, 21.116], [1.405, 10.36, 18.771], [0.666, 1.876, 17.605], [8.729, 2.568, 13.23], [4.333, 4.957, 17.158], [0.511, 9.428, 14.406], [0.214, 6.979, 17.952], [5.156, 10.483, 12.462], [5.115, 8.975, 19.242], [10.141, 6.526, 13.215], [5.906, 4.332, 18.041]]}, "structure_after_r2SCAN": {"cell_angstrom": [10.5, 10.5, 30.0], "elements": "Si O O Si O O Si O O O O O O O O O O O Si Si O Si O O O O Si Si O O Si O O Si Si O Si O Si Si O O O O Si Si O O O O O O O Si Si O O O Si Si Si O O Si O O O Si O O O Si O Hf Hf O Hf O O O Hf O O Hf O O O O O O Hf Hf Hf O O O O Hf O Hf Hf O O Hf Hf O O Hf O Hf Hf O Hf O Hf O Hf O O O O O Hf O O Hf O O O Hf O O O O O O O O O O O Hf O Hf O O O Ce Ce O Ce O O O O O Ce W O O O O O W W W O O O O O O", "tags": "1101100101110010011011110110010001000101000001111001001000110110100010101112221221122122211212112222111212211222211211112211221211212112212211121111111111111111111111111111", "positions_angstrom": [[4.06, 9.818, 11.501], [3.478, 6.737, 9.659], [6.627, 9.704, 5.33], [8.969, 0.574, 10.604], [9.211, 8.142, 9.698], [6.718, 4.893, 7.524], [4.509, 2.993, 8.237], [5.89, 2.93, 9.099], [7.6, 8.615, 7.622], [2.495, 10.222, 11.974], [5.294, 5.974, 11.386], [7.794, 10.149, 9.941], [5.556, 5.339, 5.187], [1.045, 4.351, 5.848], [4.21, 9.98, 9.875], [8.348, 3.036, 8.188], [1.243, 9.675, 5.461], [7.384, 4.945, 9.992], [8.524, 7.003, 13.312], [0.204, 8.68, 6.238], [3.993, 8.215, 11.72], [3.657, 1.63, 16.804], [10.23, 2.491, 14.1], [0.47, 6.482, 9.677], [4.457, 6.346, 7.307], [4.422, 0.898, 15.587], [3.805, 6.684, 11.238], [7.862, 9.688, 6.407], [9.864, 2.401, 6.151], [8.279, 1.551, 11.681], [4.021, 10.445, 8.347], [7.293, 3.114, 5.739], [2.915, 6.08, 5.214], [0.606, 2.278, 9.552], [3.371, 5.82, 8.369], [4.822, 3.277, 6.658], [7.117, 3.914, 8.768], [8.964, 4.098, 12.381], [1.555, 5.878, 6.103], [6.785, 6.265, 10.769], [3.652, 4.265, 8.787], [3.831, 10.454, 5.227], [1.917, 5.953, 7.685], [3.85, 1.557, 8.436], [6.113, 4.17, 6.186], [1.286, 10.311, 10.883], [8.52, 0.474, 14.136], [8.629, 8.605, 13.454], [6.672, 7.604, 9.834], [1.891, 1.73, 6.08], [5.171, 9.845, 7.365], [1.648, 1.084, 9.942], [8.015, 0.734, 6.896], [0.844, 2.901, 6.584], [9.335, 9.6, 14.562], [9.223, 9.119, 5.729], [2.683, 10.059, 7.512], [0.941, 3.118, 8.198], [0.253, 8.041, 9.254], [7.762, 8.657, 9.247], [2.395, 0.167, 6.025], [2.467, 6.112, 11.989], [6.981, 8.908, 17.932], [8.362, 2.306, 6.717], [1.32, 8.862, 10.162], [4.749, 7.971, 5.308], [0.517, 7.113, 5.846], [4.431, 6.442, 5.693], [0.597, 3.374, 10.728], [0.293, 8.938, 7.845], [9.714, 1.426, 9.44], [5.069, 9.499, 5.766], [3.164, 9.205, 17.263], [5.634, 7.139, 19.158], [5.608, 7.03, 15.078], [3.587, 9.211, 22.946], [4.704, 7.463, 23.235], [6.069, 0.46, 24.707], [6.777, 0.61, 16.637], [3.585, 5.716, 22.946], [4.702, 0.462, 23.232], [3.851, 3.216, 16.963], [10.018, 7.649, 20.979], [7.368, 9.205, 24.336], [3.587, 2.214, 22.944], [8.094, 3.544, 16.973], [8.837, 5.709, 22.947], [6.113, 2.206, 22.749], [8.512, 0.456, 24.757], [7.351, 6.291, 18.353], [8.349, 10.39, 17.69], [2.119, 9.21, 24.339], [3.018, 5.97, 20.768], [3.263, 3.964, 24.759], [1.398, 5.504, 19.814], [3.286, 4.015, 21.154], [8.512, 3.954, 24.756], [4.702, 3.965, 23.232], [8.517, 7.458, 24.763], [7.364, 2.205, 24.333], [0.685, 5.193, 18.072], [7.224, 7.833, 20.351], [7.419, 6.49, 14.369], [2.116, 2.212, 24.334], [3.247, 10.201, 19.6], [0.82, 3.962, 24.708], [8.838, 9.205, 22.946], [0.507, 9.419, 20.512], [9.303, 5.09, 18.978], [9.956, 7.457, 23.238], [9.952, 3.957, 23.233], [0.867, 9.201, 22.755], [7.367, 5.706, 24.336], [9.911, 0.487, 21.191], [8.765, 2.051, 20.588], [3.268, 7.464, 24.765], [1.741, 2.735, 20.948], [1.48, 2.822, 18.945], [10.207, 3.4, 21.044], [4.715, 0.222, 21.069], [6.115, 9.204, 22.751], [6.075, 7.458, 24.709], [6.355, 9.649, 20.692], [4.038, 5.828, 19.032], [6.07, 3.96, 24.707], [2.116, 5.713, 24.338], [1.62, 7.423, 15.553], [0.863, 2.206, 22.751], [4.82, 5.126, 15.436], [5.262, 9.693, 17.122], [6.114, 5.708, 22.75], [2.463, 5.409, 17.051], [0.865, 5.706, 22.753], [9.495, 1.748, 18.737], [4.245, 0.9, 18.138], [3.262, 0.464, 24.757], [8.836, 2.205, 22.943], [5.07, 6.989, 17.069], [0.825, 7.457, 24.714], [0.821, 0.462, 24.708], [7.392, 3.355, 19.872], [8.981, 7.278, 19.301], [2.268, 8.511, 20.163], [9.952, 0.456, 23.233], [7.522, 0.463, 19.873], [10.247, 10.411, 11.419], [5.779, 9.039, 15.252], [1.054, 9.018, 16.948], [1.972, 7.836, 13.693], [2.068, 1.399, 16.592], [0.193, 5.306, 11.448], [10.103, 0.638, 16.667], [3.959, 7.334, 14.103], [7.18, 2.677, 14.145], [9.606, 9.173, 18.902], [7.948, 6.6, 11.834], [6.251, 0.593, 14.358], [7.617, 4.369, 18.386], [0.21, 3.508, 16.833], [2.127, 0.802, 20.867], [8.943, 9.123, 16.074], [4.658, 7.232, 21.065], [1.272, 10.513, 18.695], [0.536, 1.926, 17.578], [8.745, 2.536, 13.247], [4.221, 5.03, 17.118], [0.463, 9.498, 14.448], [0.052, 7.045, 17.84], [5.13, 10.524, 12.446], [4.971, 9.056, 19.195], [10.116, 6.517, 13.218], [5.78, 4.434, 18.035]]}, "run_times": ["melt and quench of 2 cells with the learned potential PET-MAD, 64 runs (172 atoms): 3,196 to 5,453 s each on 4 vCPUs (AMD EPYC).", "r²SCAN relaxation, 128 runs (172 atoms): 432 to 8,788 s each on 16 vCPUs (AMD EPYC, Intel Xeon).", "HSE06 single point, 4 runs (172 atoms): 599 to 1,943 s each on 16 vCPUs (AMD EPYC, Intel Xeon)."]}